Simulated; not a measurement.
{"formula": "La3MnAl3Ge2", "space_group": "P-62m", "property": "Bader charges", "method": {"name": "r²SCAN, with Bader's analysis of the density", "program": "our DFT code", "known_error": "In our tests on over 100 crystals, our DFT code's and VASP's mean charges of an element differed by 0.01 e in the median, and by about 0.3 e at most, in perchlorates, where our DFT code's match a calculation with all the electrons."}, "notes": ["A Bader charge is not an oxidation state: in a salt it's usually smaller, and in an alloy it also counts how the atoms share the space.", "Our own script averages the atoms' charges, and gives any maximum of the density on a bond between two like atoms of a non-metal or metalloid to those atoms.", "Electrons between the atoms, as in an electride, count as an atom's unless the density has a maximum there.", "The remaining notes are on the crystal's structure and ground state.", "r²SCAN can give a metal moments that are too large, or that the real one lacks, and can choose the wrong order."], "values": {"mean_charges_e": {"La": 1.31, "Mn": -0.72, "Al": 0.08, "Ge": -1.71}, "mean_basin_volumes_Å3": {"La": 22.9, "Mn": 20.7, "Al": 19.2, "Ge": 29.1}}, "structure": {"cell": {"a": 7.303, "c": 4.442}, "sites": [["La", "3f", 0.4092, 0, 0], ["Mn", "1a", 0, 0, 0], ["Al", "3g", 0.7731, 0, 0.5], ["Ge", "2d", "1/3", "2/3", 0.5]], "relaxed_in": "r²SCAN", "starting_structure": "a calculated one from the Alexandria database"}, "ground_state": {"method": "r²SCAN", "program": "our DFT code", "energy_above_hull_meV_per_atom": 35, "magnetic_order": "antiferromagnetic"}, "run_times": {"this_property": ["Our DFT code, r²SCAN single point with Bader charges (18 atoms, 294 k-points, spin-polarised): 38 s on 16 vCPUs (AMD EPYC)."]}}